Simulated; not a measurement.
{"subject": "A step of wet etching: the Si–Si bond of SiH₂–Si on an edge of a ten-atom cage cut from silicon and capped with H, as on a (100) face, attacked in water by H₃O⁺ (hydrolysis), with 3 further water molecules", "context": "The cluster is a free molecule that stands for one site of silicon, with no lattice to hold it. The etchant is met in acid baths. Clusters and etchants are crossed systematically, so this needn't be a workable etch, and one step's rate isn't a film's etch rate.", "cluster_smiles": "[SiH2]1[SiH]2[SiH2][SiH]3[SiH2][SiH]1[SiH2][SiH:2]([SiH2]2)[SiH2:1]3", "etchant_smiles": "[OH3+:3]", "numbered_atoms": "1 is the centre, 2 leaves it, and 3 or an atom like it attacks. Protons on N, O, S and halogens are free to move, so the names are of the starting forms.", "total_charge": 1, "method": {"search": "A learned potential (OrbMol-v2), with a correction for the solvent that we fitted to DFT, searched at random for the complexes, intermediates and saddles, with protons passing directly or by way of the other molecules. It kept only paths on which the named etchant breaks the named bond, though a water may bind the centre too, and which leave the cluster's other bonds whole. So an attack by another of the molecules, on another bond or on a capping group may be faster. Most of that search ran on a quicker network that we taught to copy the potential, which then refined the lowest. All structures are closed shells, so no path by way of radicals, or of the solid's own electrons and holes, was searched.", "structures_and_vibrations": "B3LYP-D4 in PySCF, in a C-PCM continuum of water with SMD's radii (but at least 2 Å for metals), then converged the lowest candidates, followed each saddle downhill to both its ends by relaxations in short steps, and gave the vibrations, by differences of its forces. Its basis is def2-SVP on H to F, and def2-TZVP on heavier atoms without the main groups' f functions, with diffuse functions on N, chalcogens and halogens. Every structure, vibration and energy here is from DFT or beyond. ", "energies": "Final energies are single points by PySCF, in the def2-TZVPD basis with density fitting, in SMD's continuum of water at 25 °C, with SMD18's radii for Br and I and at least 2 Å for each metal. Elements past Kr have def2's scalar-relativistic core potentials, and there is no other relativity, no spin–orbit coupling and no counterpoise correction. The second continuum is C-PCM, with 1.2 times the van der Waals radii (1.32 Å for H, and at least 2.4 Å for metals) and no surface tensions. The values in a vacuum are on the same structures. There most ions with two or more negative charges don't bind their last electrons, which only the basis holds in. CCSD(T) is a composite estimate of its basis limit in a vacuum, with ωB97M-V's solvation energy added: Hartree–Fock in quadruple zeta, MP2's correlation extrapolated from triple and quadruple zeta (both by PySCF), and Psi4's DLPNO-CCSD(T) less its local MP2 in triple zeta, with its normal cut-offs, but for a tight one on pairs and looser ones on triples. The bases are jun-cc-pV(n+d)Z for H, B to F and Al to Cl, cc-pwCVnZ for the d block, and aug-cc-pwCVnZ less its highest diffuse shell for the heavier p block, with core potentials from Cu on. The d block's outer cores and the heavier p block's d shells are correlated, and other cores are frozen. On 14 small reactions of ours, the local approximation was 0.014 eV (0.6% of their mean size) from canonical CCSD(T) on average, and at most 0.04 eV (3%), and bound every complex a little too weakly.", "charges_and_bond_orders": "Charges, Wiberg's bond orders (both in intrinsic atomic orbitals) and frontier levels are ωB97M-V's in SMD. Atoms are numbered by their lines in that point's own structure, and angles are in degrees.", "free_energies": "A free energy adds to each method's energy the zero-point and thermal terms of a rigid rotor and harmonic oscillator, with Grimme's free-rotor entropy for soft modes, at 1 mol/L. Each state is the lowest arrangement that was found for it, with no symmetry number or entropy of conformers, so values are for one bond. Changes of conformer and of hydrogen bonds, the moves of protons away from an intermediate's centre or within the reactants' and products' complexes, and a metal's uptake of water are all taken to be fast.", "barriers_and_rates": "The barrier is the largest rise in free energy along the path, from the separate reactants, their complex, or any intermediate that is reached before that rise's top. B3LYP-D4, with estimated thermal terms, judges which minima off the path are so reached. But where such a minimum seemed deep enough to raise the barrier, and its way in lay within about 30 kJ/mol of that top, ωB97M-V at 25 °C settles it for all methods. Every method's barrier is along the path that is lowest by ωB97M-V, which needn't be its own lowest. Rates are Eyring's, with no tunnelling or recrossing. The continuum is that of pure water at 25 °C at every temperature, which is a rough stand-in for a hot or concentrated bath, and its own entropy is counted in the energy. Bringing molecules together costs a gas's entropy here, so a barrier from the separate reactants probably grows too fast with temperature, by roughly 15 kJ/mol in 100 K, and these rates give no reliable activation energy."}, "known_errors": "These calculations missed their check against measurements, in every method. On 31 measured rates of molecules in water, ωB97M-V's barriers are 13 kJ/mol (17%) off on average, which is over a hundredfold in rate. It orders 49 of 53 clearly different pairs of molecules' rates rightly, but its differences are about as far off as the measured ones are large. Against 19 etch rates of Si, Ge and their compounds, each taken as one site's barrier, it's 27 kJ/mol (30%) off, and orders only 16 of 21 clear pairs rightly, so it doesn't predict selectivities. Its 22 activation energies are 30 kJ/mol (51%) too low on average. No molecule tested an oxidation, fluoride's attack on Si, or any bond of Si or Ge but Si–O, and nothing tested HfO₂, ZrO₂, a low-k film or any III–V compound but AlN. For Si–Si and Si–H bonds, ωB97M-V's barriers are 4 kJ/mol (5%) off on average against five etch rates of silicon, in baths with no oxidant. H₃O⁺ has to stay beside the bond, and one of its own few waters attacks, so its barrier is probably higher than in a bath. Water's own path also runs in such a bath, so a barrier above water's doesn't mean that this etchant slows the step. In our own tests, three new searches in place of the one, with an earlier and less thorough way of following them up, moved 102 barriers by 4 kJ/mol (6%) on average, 13 of them by over 10, and by at most 26. Converging and vibrating the structures again in a triple-zeta basis on every atom moved 21 smaller cases' barriers by 1.2 kJ/mol (1.4%) on average, and by at most 4. The forces leave out the grid's response. Adding it, on a finer grid, moved 34 structures' free energies by 0.3 kJ/mol on average (0.4% of a typical barrier), and by at most 3.", "separate_reactants": {"about": "The zero of every level is the cluster alone at 1 mol/L, and the etchant together with its waters at 1 mol/L, each in the continuum.", "cluster": {"centre": "Si10", "centre's_charge": 0.24, "centre's_neighbours": [{"atoms": "Si10–Si8", "group": "SiH(Si)(Si), which leaves", "length_ang": 2.347, "bond_order": 0.99, "charge": 0.03}, {"atoms": "Si10–Si4", "group": "SiH(Si)(Si)", "length_ang": 2.348, "bond_order": 0.99, "charge": 0.03, "angle_from_the_leaving_atom": 110}, {"atoms": "Si10–H25", "group": "H", "length_ang": 1.49, "bond_order": 0.96, "charge": -0.1, "angle_from_the_leaving_atom": 110}, {"atoms": "Si10–H26", "group": "H", "length_ang": 1.49, "bond_order": 0.96, "charge": -0.1, "angle_from_the_leaving_atom": 110}], "highest_filled_eV": -9.508, "lowest_empty_eV": 0.382}, "etchant_with_its_waters": {"molecules": "H₃O⁺ + 3 H₂O", "highest_filled_eV": -12.24, "imaginary_modes_counted_as_real_per_cm": ["30i"]}}, "mechanism": "direct: no adduct of the new group was found to lie on the path", "lowest_path_found": [{"point": "the reactants' complex", "molecules": "Si₁₀H₁₆ + H₃O⁺ + 3 H₂O", "free_energy_at_25_C_kJ_per_mol": {"ωB97M-V": 33.9, "PBE0-D3(BJ)": 30.4, "r²SCAN-D4": 35.3, "LC-ωPBE-D3(BJ)": 31.3, "ωB97M-V in C-PCM": 42.3}, "energy_without_thermal_terms_by_ωB97M-V_kJ_per_mol": -22.5, "centre": "Si10", "centre's_charge": 0.24, "centre's_neighbours": [{"atoms": "Si10–Si8", "group": "SiH(Si)(Si), which leaves", "length_ang": 2.347, "bond_order": 0.99, "charge": 0.04}, {"atoms": "Si10–Si4", "group": "SiH(Si)(Si)", "length_ang": 2.347, "bond_order": 0.99, "charge": 0.03, "angle_from_the_leaving_atom": 110}, {"atoms": "Si10–H29", "group": "H", "length_ang": 1.489, "bond_order": 0.96, "charge": -0.1, "angle_from_the_leaving_atom": 110}, {"atoms": "Si10–H30", "group": "H", "length_ang": 1.489, "bond_order": 0.96, "charge": -0.11, "angle_from_the_leaving_atom": 109}], "imaginary_modes_counted_as_real_per_cm": ["34i"]}, {"point": "saddle 1", "what": "Between the two ends of its descents, Si10–O13 forms, Si10–Si8 breaks, H32 moves from O13 to O12 and H39 moves from O14 to Si8.", "unstable_mode_per_cm": "560i", "that_mode_mostly_changes": ["Si8–H39", "O14–H39"], "free_energy_at_25_C_kJ_per_mol": {"ωB97M-V": 170.2, "PBE0-D3(BJ)": 170.8, "r²SCAN-D4": 166.2, "LC-ωPBE-D3(BJ)": 181.8, "ωB97M-V in C-PCM": 190.2}, "energy_without_thermal_terms_by_ωB97M-V_kJ_per_mol": 121.4, "centre": "Si10", "centre's_charge": 0.82, "centre's_neighbours": [{"atoms": "Si10–Si8", "group": "SiH(Si)(Si), which leaves", "length_ang": 3.576, "bond_order": 0.08, "charge": -0.29}, {"atoms": "Si10–Si4", "group": "SiH(Si)(Si)", "length_ang": 2.349, "bond_order": 0.98, "charge": -0.0, "angle_from_the_leaving_atom": 84}, {"atoms": "Si10–O13", "group": "OH", "length_ang": 1.73, "bond_order": 0.63, "charge": -0.79, "hydrogen_bonds_accepted": 1, "angle_from_the_leaving_atom": 167}, {"atoms": "Si10–H29", "group": "H", "length_ang": 1.477, "bond_order": 0.92, "charge": -0.14, "angle_from_the_leaving_atom": 82}, {"atoms": "Si10–H30", "group": "H", "length_ang": 1.476, "bond_order": 0.93, "charge": -0.14, "angle_from_the_leaving_atom": 64}], "other_changing_bonds": [{"atoms": "Si8–H39", "length_ang": 1.947, "bond_order": 0.4}, {"atoms": "O12–H32", "length_ang": 1.122, "bond_order": 0.5}, {"atoms": "O13–H32", "length_ang": 1.308, "bond_order": 0.32}, {"atoms": "O14–H39", "length_ang": 1.155, "bond_order": 0.48}]}, {"point": "the products' complex", "molecules": "Si₁₀H₁₈O + H₃O⁺ + 2 H₂O", "energy_without_thermal_terms_by_ωB97M-V_kJ_per_mol": -55.0, "centre": "Si10", "centre's_charge": 0.87, "centre's_neighbours": [{"atoms": "Si10–Si8", "group": "SiH₂(Si)(Si), which leaves", "length_ang": 4.259, "bond_order": 0, "charge": 0.21}, {"atoms": "Si10–Si4", "group": "SiH(Si)(Si)", "length_ang": 2.356, "bond_order": 0.95, "charge": -0.03}, {"atoms": "Si10–O12", "group": "OH", "length_ang": 1.672, "bond_order": 0.72, "charge": -0.85, "hydrogen_bonds_accepted": 1}, {"atoms": "Si10–H29", "group": "H", "length_ang": 1.481, "bond_order": 0.94, "charge": -0.14}, {"atoms": "Si10–H30", "group": "H", "length_ang": 1.489, "bond_order": 0.92, "charge": -0.15}]}], "barrier": {"range_over_the_methods_kJ_per_mol": 24.0, "that_range_as_percent_of_ωB97M-V's_barrier": 14, "by_ωB97M-V_it_runs": "from the separate reactants to saddle 1", "its_parts_by_ωB97M-V_kJ_per_mol": {"energy_in_a_vacuum": 162.9, "the_continuum": -41.5, "zero_point_energy": -7.6, "thermal_enthalpy": -1.8, "minus_T_times_entropy": 58.2}, "the_same_rise_by_the_structures'_B3LYP-D4_kJ_per_mol": 191.6}, "rates": [{"celsius": 25, "barrier_by_ωB97M-V_kJ_per_mol": 170.2, "log10_of_the_rate_per_second_with_1_mol_per_L_of_etchant": {"ωB97M-V": -17.0, "PBE0-D3(BJ)": -17.1, "r²SCAN-D4": -16.3, "LC-ωPBE-D3(BJ)": -19.1, "ωB97M-V in C-PCM": -20.5}, "log10_of_the_dilute_rate_constant_from_the_separate_reactants_by_ωB97M-V_L_per_mol_s": -17.0}, {"celsius": 80, "barrier_by_ωB97M-V_kJ_per_mol": 181.0, "log10_of_the_rate_per_second_with_1_mol_per_L_of_etchant": {"ωB97M-V": -13.9, "PBE0-D3(BJ)": -14.0, "r²SCAN-D4": -13.3, "LC-ωPBE-D3(BJ)": -15.6, "ωB97M-V in C-PCM": -16.9}}, {"celsius": 160, "barrier_by_ωB97M-V_kJ_per_mol": 196.6, "log10_of_the_rate_per_second_with_1_mol_per_L_of_etchant": {"ωB97M-V": -10.8, "PBE0-D3(BJ)": -10.8, "r²SCAN-D4": -10.3, "LC-ωPBE-D3(BJ)": -12.2, "ωB97M-V in C-PCM": -13.2}}], "net_reaction": {"about": "That bond's reaction with the neutral reagent, between separate molecules in the continuum with no explicit water, each at 1 mol/L but for water, which is pure. Against eight measured equilibria, ωB97M-V's net reactions are 28 kJ/mol (109%) too favourable for the four in which HF replaces a borate's OH, and 6 (47%) off on average for the rest.", "smiles": "O + [SiH2]1[SiH]2[SiH2][SiH]3[SiH2][SiH]1[SiH2][SiH]([SiH2]2)[SiH2]3 >> O[SiH2][SiH]1[SiH2][SiH]2[SiH2][SiH2][SiH2][SiH]([SiH2]1)[SiH2]2", "free_energy_at_25_C_kJ_per_mol": {"ωB97M-V": -30.1, "r²SCAN-D4": -24.7, "LC-ωPBE-D3(BJ)": -14.2, "CCSD(T)": -21.5, "ωB97M-V in C-PCM": -32.1}, "energy_without_thermal_terms_by_ωB97M-V_kJ_per_mol": -50.3}, "other_saddles_or_held_points": {"about": "These are the structures' own B3LYP-D4 energies, with no thermal terms, above the reactants' complex. None is on the paths above.", "list": [{"between": ["the products' complex", "an intermediate with the bond broken and a new group on the centre"], "is_a_saddle": true, "energy_kJ_per_mol": 127.6, "changing_bonds_ang": ["Si–H 2.02", "O–H 1.11"]}]}, "starts_in_the_search": 8858, "series": ["A bond on an edge of a ten-atom cage cut from silicon and capped with H, as on a (100) face, in which what changes is the centre's groups", "Si–Si bonds of a centre with H in cages cut from silicon, in which what changes is the site", "MH₂–M′ in a ten-atom cage, as on a (100) face, in which what changes is the elements", "SiH₂–Si on an edge of a ten-atom cage cut from silicon and capped with H, as on a (100) face with each etchant"], "structures_ang": {"the separate cluster": ["Si 2.608 -0.470 -0.555", "Si 1.339 -1.629 1.045", "Si -0.480 -2.666 -0.016", "Si -1.821 -1.046 -1.058", "Si -0.543 0.114 -2.649", "Si 1.279 1.159 -1.601", "Si 0.479 2.664 0.014", "Si -0.793 1.516 1.619", "Si 0.545 -0.113 2.651", "Si -2.605 0.468 0.556", "H 3.126 -1.426 -1.574", "H 3.776 0.179 0.103", "H 2.189 -2.660 1.708", "H -1.287 -3.418 0.986", "H 0.016 -3.638 -1.030", "H -2.979 -1.706 -1.727", "H -0.052 -0.833 -3.688", "H -1.392 1.138 -3.322", "H 2.089 1.896 -2.615", "H -0.364 3.701 -0.643", "H 1.624 3.352 0.674", "H -1.299 2.478 2.642", "H -0.253 -0.840 3.678", "H 1.694 0.539 3.339", "H -3.433 -0.253 1.562", "H -3.466 1.494 -0.097"], "the reactants' complex": ["Si 3.526 -1.152 1.870", "Si 3.863 0.010 -0.142", "Si 2.417 1.858 -0.223", "Si 0.183 1.145 -0.098", "Si -0.123 0.004 1.930", "Si 1.294 -1.866 2.008", "Si 0.799 -3.274 0.196", "Si 1.162 -2.138 -1.827", "Si 3.395 -1.424 -1.941", "Si -0.254 -0.268 -1.919", "O -2.808 2.605 2.057", "O -3.738 -1.138 0.213", "O -3.053 2.283 -2.172", "O -3.967 1.427 0.080", "H 3.840 -0.265 3.025", "H 4.441 -2.326 1.933", "H 5.278 0.476 -0.225", "H 2.634 2.611 -1.491", "H 2.714 2.780 0.909", "H -0.716 2.335 -0.151", "H 0.183 0.919 3.065", "H -1.535 -0.441 2.075", "H 1.080 -2.603 3.288", "H 1.654 -4.493 0.252", "H -0.623 -3.711 0.276", "H 0.866 -3.048 -2.973", "H 4.307 -2.601 -1.896", "H 3.630 -0.714 -3.229", "H -0.031 0.476 -3.190", "H -1.672 -0.720 -1.902", "H -2.257 2.828 -2.060", "H -2.038 3.124 1.771", "H -3.400 3.246 2.484", "H -3.214 -1.401 0.988", "H -3.237 -1.476 -0.548", "H -3.587 1.771 -0.804", "H -3.692 2.859 -2.622", "H -3.488 1.889 0.855", "H -3.833 0.414 0.139"], "saddle 1": ["Si -0.438 0.641 3.744", "Si -0.795 2.121 1.960", "Si 0.965 1.929 0.410", "Si 1.743 -0.236 -0.085", "Si 1.831 -1.596 1.825", "Si -0.268 -1.529 2.863", "Si -2.001 -1.963 1.330", "Si -2.321 -0.347 -0.362", "Si -2.839 1.505 0.987", "Si 0.742 -1.625 -1.694", "O -1.834 3.668 -2.153", "O 4.433 -2.014 -2.478", "O 2.092 -2.590 -2.181", "O -1.112 1.259 -2.698", "H -1.583 0.740 4.694", "H 0.801 0.975 4.504", "H -0.774 3.530 2.460", "H 2.162 2.601 0.996", "H 0.643 2.653 -0.850", "H 3.136 -0.065 -0.604", "H 2.194 -2.980 1.407", "H 2.886 -1.112 2.759", "H -0.301 -2.529 3.972", "H -3.237 -2.103 2.161", "H -1.746 -3.323 0.768", "H -3.673 -0.805 -0.860", "H -3.830 1.318 2.091", "H -3.347 2.661 0.184", "H 0.221 -1.006 -2.930", "H -0.209 -2.620 -1.161", "H -2.545 3.661 -1.490", "H 3.346 -2.259 -2.348", "H -1.088 4.104 -1.709", "H 4.566 -1.568 -3.336", "H 4.697 -1.376 -1.786", "H -1.424 2.214 -2.483", "H 1.919 -3.457 -2.586", "H -1.591 0.961 -3.492", "H -1.421 0.562 -1.831"], "the products' complex": ["Si -0.752 2.660 -2.769", "Si -2.330 0.929 -2.915", "Si -1.327 -1.188 -3.172", "Si 0.746 -1.577 -2.112", "Si 2.035 0.367 -1.840", "Si 0.763 2.169 -1.044", "Si -0.379 1.791 0.976", "Si -2.194 0.313 0.789", "Si -3.608 0.994 -0.949", "Si 0.662 -2.730 -0.059", "O 3.026 -0.286 2.012", "O 0.892 -1.726 1.258", "O 1.685 -0.044 4.398", "O -0.211 -1.380 3.508", "H -1.463 3.943 -2.508", "H -0.004 2.803 -4.050", "H -3.212 1.146 -4.099", "H -2.293 -2.237 -2.742", "H -1.086 -1.385 -4.630", "H 1.497 -2.486 -3.030", "H 3.184 0.075 -0.939", "H 2.591 0.767 -3.163", "H 1.676 3.332 -0.839", "H -0.939 3.107 1.398", "H 0.569 1.353 2.033", "H -2.908 0.224 2.092", "H -4.780 0.082 -1.055", "H -4.111 2.375 -0.712", "H -0.638 -3.394 0.187", "H 1.735 -3.762 -0.071", "H 3.890 -0.729 2.017", "H 3.159 0.526 1.496", "H 1.441 0.880 4.569", "H -0.306 -2.213 4.003", "H 1.739 -1.226 1.405", "H -1.728 -1.051 0.430", "H 2.262 -0.025 3.593", "H 0.561 -0.796 3.964", "H 0.156 -1.604 2.569"]}, "run_times": ["search by a learned potential (OrbMol-v2) plus a model of solvation (39 atoms): 1,359 s on 32 vCPUs (AMD EPYC).", "convergence of saddles, with the descents to their ends, by B3LYP-D4 in C-PCM water, in PySCF, 11 runs (39 atoms): 398 to 16,877 s each on 16 vCPUs (AMD EPYC, Intel Xeon).", "relaxation of the lowest candidates by B3LYP-D4 in C-PCM water, in PySCF, 4 runs (26 to 39 atoms): 52 to 1,535 s each on 16 vCPUs (AMD EPYC).", "vibrations by B3LYP-D4 in C-PCM water, in PySCF, 8 runs (26 to 39 atoms): 543 to 1,877 s each on 32 vCPUs (AMD EPYC, Intel Xeon).", "def2-TZVPD single points in PySCF, in four functionals in SMD water, and in ωB97M-V also in C-PCM and a vacuum, 5 runs (29 to 39 atoms): 699 to 1,988 s each on 8 vCPUs (AMD EPYC, Intel Xeon).", "search by a learned potential (OrbMol-v2) plus a model of solvation, 3 runs (13 to 29 atoms): 37 to 310 s each on 16 vCPUs (AMD EPYC, Intel Xeon).", "relaxation of the lowest candidates by B3LYP-D4 in C-PCM water, in PySCF, 2 runs (3 to 13 atoms): 17 to 107 s each on 4 vCPUs (AMD EPYC).", "vibrations by B3LYP-D4 in C-PCM water, in PySCF, 2 runs (3 to 13 atoms): 7 to 149 s each on 4 vCPUs (AMD EPYC, Intel Xeon).", "search by a learned potential (OrbMol-v2) plus a model of solvation (3 atoms): 10 s on 4 vCPUs (AMD EPYC).", "def2-TZVPD single points in PySCF, in four functionals in SMD water, and in ωB97M-V also in C-PCM and a vacuum, 3 runs (3 to 26 atoms): 18 to 874 s each on 4 vCPUs (AMD EPYC)."]}